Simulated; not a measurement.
{"formula": "C12H14CaN2O8", "space_group": "C2/m", "property": "refractive index and optical absorption", "method": {"name": "r²SCAN+rVV10 by independent particles, moved to HSE06's gap, without excitons, local fields, phonons or spin–orbit coupling", "program": "dft", "known_error": "In our tests on 54 crystals with direct gaps over 1.2 eV, it missed the refractive index measured below the gap by 3% on average, while Abbe numbers were about a quarter too high, and absorption near the edge was often only half the measured."}, "notes": ["Local fields would lower the index and the absorption most for light polarised perpendicular to its layers. In our tests on four layered semiconductors, that index less the one within the layers was 0.2 to 0.6 too high, so a large birefringence may be half the real one, and a small one many times too small or of the wrong sign.", "The onsets share the error of HSE06's gap. In our tests on 150 semiconductors to which it gave 1 to 4 eV, HSE06 missed the measured gap by 0.3 eV on average, and was up to about 1 eV too narrow in ionic ones.", "Coordinates of k are in the reciprocal axes of the conventional cell.", "The remaining notes are on the crystal's structure and ground state.", "The gap in r²SCAN+rVV10 is typically 20 to 30% too narrow, by our tests."], "structure": {"cell": {"a": 6.513, "b": 25.688, "c": 8.645, "beta": 105.22}, "sites": [["Ca", "4g", 0, 0.2043, 0], ["C", "4i", 0.1556, 0, 0.2659], ["C", "4i", 0.289, 0, 0.5977], ["C", "8j", 0.172, 0.312, 0.3678], ["C", "8j", 0.1885, 0.047, 0.3481], ["C", "8j", 0.187, 0.2017, 0.7421], ["C", "8j", 0.1926, 0.4051, 0.3851], ["C", "8j", 0.244, 0.4529, 0.4844], ["O", "8j", 0.0193, 0.1763, 0.7334], ["O", "8j", 0.1085, 0.4081, 0.238], ["O", "8j", 0.2533, 0.1332, 0.0335], ["O", "8j", 0.2522, 0.2619, 0.1586], ["N", "8j", 0.231, 0.3589, 0.4588], ["H", "4i", 0.107, 0, 0.1361], ["H", "4i", 0.3443, 0, 0.727], ["H", "8j", 0.0084, 0.3142, 0.2932], ["H", "8j", 0.1223, 0.3792, 0.885], ["H", "8j", 0.1634, 0.0829, 0.2798], ["H", "8j", 0.1769, 0.2799, 0.4512], ["H", "8j", 0.1664, 0.1449, 0.4299], ["H", "8j", 0.231, 0.3821, 0.0655]], "relaxed_in": "r²SCAN+rVV10", "starting_structure": "a measured one from the Crystallography Open Database"}, "values": {"refractive_index_at_long_wavelengths": 1.69, "electronic_permittivity": 2.87, "refractive_index_at_589_nm": 1.73, "refractive_index_at_589_nm_by_polarisation": {"at 7° from a": 1.55, "nearly perpendicular to the ab plane": 1.78, "along b": 1.85}, "birefringence_at_long_wavelengths": 0.256, "birefringence_at_589_nm": 0.297, "abbe_number": 25, "onset_of_direct_absorption_at_1_per_μm_eV": 4.42, "onset_above_band_gap_eV": 0.44, "onset_of_direct_absorption_at_10_per_μm_eV": 4.59, "direct_absorption_at_589_nm_per_μm": 0, "efficiency_of_an_ideal_solar_cell_0.5_μm_thick_by_direct_absorption_percent": 0.0}, "ground_state": {"method": "r²SCAN+rVV10", "program": "dft", "energy_above_hull_meV_per_atom": 130, "magnetic_order": "none"}, "notes_on_the_results": {"notes": ["Every transition is moved up by 0.84 eV, which makes the least direct gap 4.11 eV, as in HSE06. The band gap in HSE06 is 3.98 eV, and without phonons nothing is absorbed between the two.", "The transition across r²SCAN+rVV10's least direct gap, at the zone-boundary point k = (0, 1, 0), is forbidden or nearly so: its Kane energy 2|p|²/m is under 0.01 eV. The first transition at that point whose mean Kane energy is 1 eV or more lies 0.90 eV higher.", "Direct absorption that is under 1 per μm, but can still matter in a thick piece, begins at the least direct gap of 4.11 eV.", "Some polarisation reaches 1 per μm at 4.19 eV, and at 4.68 eV all of them do, a spread of 0.48 eV. The first polarisation lies at 48° from a and the last at 6° from a, 42° apart. In between, the strongest absorption falls back to 1.8 per μm, at 4.43 eV.", "Up to 11 eV, the mean ε₂, smoothed by 0.1 eV, has peaks of 4.1 at 5.4 eV, 2.0 at 7.7 eV and 1.7 at 9.8 eV."]}, "run_times": {"this_property": ["HSE06 single point with band energies (74 atoms, 10 k-points, bands at 4 k-points): 27 s on 32 vCPUs (AMD EPYC).", "r²SCAN+rVV10 single point with independent-particle optics (74 atoms, 36 k-points, 313 bands, k·p interpolation between the k-points): 57 s on 16 vCPUs (AMD EPYC).", "r²SCAN+rVV10 single point with independent-particle optics (74 atoms, 36 k-points, 1 k-point for the optics, 112 empty bands): 41 s on 16 vCPUs (AMD EPYC).", "Together these used 41 vCPU-minutes."]}}